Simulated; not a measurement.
{"formula": "Cu6AuGa2", "space_group": "Immm", "property": "Bader charges", "method": {"name": "r²SCAN, with Bader's analysis of the density", "program": "our DFT code", "known_error": "In our tests on over 100 crystals, our DFT code's and VASP's mean charges of an element differed by 0.01 e in the median, and by about 0.3 e at most, in perchlorates, where our DFT code's match a calculation with all the electrons."}, "notes": ["A Bader charge is not an oxidation state: in a salt it's usually smaller, and in an alloy it also counts how the atoms share the space.", "Our own script averages the atoms' charges, and gives any maximum of the density on a bond between two like atoms of a non-metal or metalloid to those atoms.", "Electrons between the atoms, as in an electride, count as an atom's unless the density has a maximum there.", "The values leave out spin–orbit coupling."], "structure": {"cell": {"a": 4.034, "b": 4.986, "c": 12.031}, "sites": [["Cu", "4i", 0, 0, 0.2141], ["Cu", "8l", 0, 0.255, 0.3937], ["Au", "2a", 0, 0, 0], ["Ga", "4j", 0.5, 0, 0.3426]], "relaxed_in": "r²SCAN", "starting_structure": "a calculated one from the Alexandria database"}, "values": {"mean_charges_e": {"Cu": 0.0, "Au": -0.6, "Ga": 0.29}, "mean_basin_volumes_Å3": {"Cu": 12.3, "Au": 19.5, "Ga": 14.0}}, "ground_state": {"method": "r²SCAN", "program": "our DFT code", "energy_above_hull_meV_per_atom": 67, "magnetic_order": "none"}, "run_times": {"this_property": ["Our DFT code, r²SCAN single point with Bader charges (9 atoms, 768 k-points): 27 s on 4 vCPUs (AMD EPYC)."]}}